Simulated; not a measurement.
{"formula": "SrAu2In4", "space_group": "Cmmm", "property": "optical response and colour of a metal", "method": {"name": "r²SCAN", "program": "dft", "known_error": "In our tests on 21 metals, its reflectance near 633 nm missed the measured one by 4 percentage points in the median, but by 19 to 28 in copper, TiN and AuAl₂, and in an earlier test by 38 in VN."}, "notes": ["The spectrum is that of independent particles, without local fields or spin–orbit coupling. The free electrons' damping isn't calculated, but taken as 0.1 eV. The transitions between bands are smeared by 0.1 eV, and their lifetimes, which would smooth peaks and dips, are left out.", "A reflectance is a flat surface's at normal incidence, and the colour is that of its mirror reflection in daylight. They and ε are means over polarisations. The film is free-standing and has that mean ε, and the sunlight is AM1.5G. The sphere is far smaller than the wavelength, and a value for a range is a mean over photon energy.", "r²SCAN puts the filled d bands of Au too high, so any transitions from them begin too low, in a true metal by some tenths of an eV.", "The lowest plasmon is taken as the first energy at which ε₁ rises through zero with an ε₂ under 2, or under 5 if that zero is sharp. The strongest peak of energy loss can lie far higher. Over 8 eV ε₁ often grazes zero, so the plasmon can be many eV wide, and another zero could have counted. Its energy hasn't been tested against measurement."], "structure": {"cell": {"a": 4.486, "b": 17.555, "c": 4.449}, "sites": [["Sr", "2a", 0, 0, 0], ["Au", "4j", 0, 0.4229, 0.5], ["In", "4i", 0, 0.3174, 0], ["In", "4j", 0, 0.1769, 0.5]], "relaxed_in": "r²SCAN", "starting_structure": "a calculated one from the Alexandria database"}, "values": {"unscreened_plasma_energy_of_free_electrons_eV": 5.96, "least_unscreened_plasma_energy_over_polarisations_eV": 4.37, "polarisation_of_plasmon_and_onset": "along a", "lowest_plasmon_eV": 11.01, "interband_onset_eV": null, "reflectance_percent": {"450 nm": 76, "550 nm": 76, "633 nm": 76, "650 nm": 77}, "permittivity_at_633_nm": {"ε1": -22, "ε2": 24}, "interband_ε2": {"0.5 eV": 54, "0.75 eV": 52, "1 eV": 57, "1.25 eV": 55, "1.5 eV": 39, "2 eV": 23, "3 eV": 8.9, "5 eV": 2.7}, "plasmonic_quality_−ε1/ε2_at_633_nm": 0.9, "colour_CIELAB": {"L*": 90, "a*": 0, "b*": 0, "C*": 0}, "sunlight_absorbed_by_an_opaque_piece_percent": 23, "daylight_through_a_10_nm_film_percent": 17, "width_of_hyperbolic_range_eV": 0.0, "absorption_of_a_small_sphere_in_water_um2_per_um3": {"400 to 700 nm": 9.7, "700 to 1350 nm": 2.4}, "mean_interband_ε2_from_800_to_2500_nm": 52}, "ground_state": {"method": "r²SCAN", "program": "dft", "energy_above_hull_meV_per_atom": 79, "magnetic_order": "none"}, "notes_on_the_results": {"notes": ["The free electrons' plasma energy is 5.96 eV (6.8 along a, 4.4 along b and 6.4 along c). The plasmon is given for light polarised along a, where the crystal conducts best. With the transitions between bands, the lowest plasmon lies at 11.01 eV, where that polarisation's ε₁ rises through zero and ε₂, with the free electrons' part, is 0.80.", "Up to 8 eV, the mean ε₂ of the transitions between bands has a local peak of 2.9 at 5.4 eV. For light polarised along a, the ε₂ of the transitions between bands is already over 1 at 0.3 eV, the lowest energy that is looked at, so no onset is given. A clear window, in which it stays under 1 just above the plasmon, is looked for only where the plasmon lies under 5 eV.", "At 633 nm, depending on the polarisation, it reflects 74% along a, 74% along b and 82% along c, a contrast of 8 points.", "The absorption of a small sphere of it in water has no strong, clear peak between 0.5 and 5 eV, but rises to 174 μm² per μm³ by 5 eV. The sphere's plasmon needs ε₁ near −3.5 and a small ε₂.", "From 0.67 eV to 1.11 eV, ε₁ is negative for one polarisation and positive for another. But to count as hyperbolic it has to be larger in size than ε₂ in both, and no such range is 0.05 eV wide. Within that stretch it comes nearest at 0.84 eV, where ε is −54 + 63i along a, 18 + 59i along b and −30 + 58i along c.", "The remaining notes are on the crystal's structure and ground state.", "Another structure of this formula, one from Alexandria in space group Pnma, lies 70 meV per atom below the crystal."]}, "run_times": {"this_property": ["r²SCAN single point with independent-particle optics (7 atoms, 384 k-points, 192-point k-mesh for the optics, 106 bands, k·p interpolation between the k-points): 81 s on 4 vCPUs (AMD EPYC)."]}}